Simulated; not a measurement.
{"formula": "Sc2ZnAl3", "space_group": "P6_3/mmc", "property": "a calculation that gave no result", "of": {"calculation": "the spins' linear response", "settings": {"transition": "Curie", "functional": "r2SCAN"}}, "method": {"name": "the spins' linear response, for the crystal as relaxed in r²SCAN", "program": "dft"}, "caution": "The crystal's structure or ground state is in some doubt; see the notes after the results.", "structure": {"cell": {"a": 5.351, "c": 8.513}, "sites": [["Sc", "4f", "1/3", "2/3", 0.0691], ["Zn", "2a", 0, 0, 0], ["Al", "6h", 0.8297, 0.6594, 0.25]], "relaxed_in": "r²SCAN", "starting_structure": "a calculated one from the Alexandria database"}, "ground_state": {"method": "r²SCAN", "program": "dft", "energy_above_hull_meV_per_atom": 17, "magnetic_order": "ferromagnetic", "kind_of_order_is_decided_in_this_method": false}, "notes_on_the_results": {"notes": ["The calculation in r²SCAN gave no ordering temperature. In this calculation the moments die, so there is nothing to couple.", "The remaining notes are on the crystal's structure and ground state.", "Another structure of this formula, one built by analogy with a form of Zr₂ZnAl₃, in space group R-3m, lies 15 meV per atom below the crystal.", "The magnetic order is undecided, since the lowest states are too close to rank with confidence. DFT often gives a metal weak moments that the real one lacks, so this one's may not be real."]}, "run_times": {"this_calculation": ["r²SCAN single point (12 atoms, 100 k-points, spin-polarised, light settings): 8 s on 4 vCPUs (Intel Xeon)."]}}